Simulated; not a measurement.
{"formula": "Na3YPa2Se6", "space_group": "C2/m", "property": "band gap", "method": {"name": "HSE06, without phonons or spin–orbit coupling", "program": "dft", "known_error": "In our tests HSE06 left no gap in two magnets that are measured to have one of about 1 eV or more."}, "notes": ["The calculation keeps the crystal's symmetry, so it could miss a gap that needs orbitals or charges to order, or atoms to pair.", "The remaining notes are on the crystal's structure and ground state.", "Few compounds of Pa have been made, so a missing competing phase is likelier than usual.", "A partly filled 5f shell has several states in r²SCAN, and a calculation can end in one that is up to 0.1 eV per atom above the lowest, with another gap and another ranking of the magnetic orders.", "r²SCAN puts the filled 5f levels of protactinium too high and the empty ones too low, which can close a gap.", "The ground state's band edges weren't searched for again with spin–orbit coupling, so its gap with that may be too wide. The ground state's two gaps alone don't show whether spin–orbit coupling has inverted the bands.", "r²SCAN+rVV10 can give a metal moments that are too large, or that the real one lacks, and can choose the wrong order."], "caution": "Some of these results are doubtful; see the notes after them.", "structure": {"cell": {"a": 7.109, "b": 12.383, "c": 7.379, "beta": 108.89}, "sites": [["Na", "2a", 0, 0, 0], ["Na", "4g", 0, 0.3334, 0], ["Y", "2d", 0, 0.5, 0.5], ["Pa", "4h", 0, 0.1692, 0.5], ["Se", "4i", 0.2483, 0, 0.7372], ["Se", "8j", 0.2453, 0.3361, 0.7416]], "relaxed_in": "r²SCAN+rVV10", "starting_structure": "a calculated one from the Alexandria database"}, "values": {"band_gap_eV": 0.0}, "ground_state": {"method": "r²SCAN+rVV10", "program": "dft", "energy_above_hull_meV_per_atom": 40, "band_gap_eV": 0.0, "band_gap_with_spin_orbit_eV": 0.09, "magnetic_order": "antiferromagnetic"}, "notes_on_the_results": {"notes": ["The valence and conduction bands overlap, by at least 0.50 eV.", "HSE06's state is the lower of two that were found with the d or f orbitals filled differently, by 14 meV per atom.", "The remaining notes are on the crystal's structure and ground state.", "The ground state's moments on protactinium are the spins alone, without the orbital moments that spin–orbit coupling brings. The real moments on protactinium, and their order, may be quite different, or they may vanish.", "The ground state's bands, in r²SCAN+rVV10, touch or overlap only slightly, and that functional can close a real gap."]}, "run_times": {"this_property": ["HSE06 single point with band energies, 2 runs (24 atoms, 30 k-points, bands at 8 k-points, spin-polarised): 20 min to 2.0 h each on 32 vCPUs.", "PBEsol+U single point, 3 runs (24 atoms, 4 k-points, spin-polarised): 9 s to 2.3 min each on 4 vCPUs (AMD EPYC), summing to 2.6 min.", "PBEsol+U search for the lowest filling of the orbitals (24 atoms, 4 k-points, spin-polarised, light settings): 97 s on 4 vCPUs (AMD EPYC).", "HSE06 single point with band energies, with its SCF unconverged, 4 runs (24 atoms, 30 k-points, bands at 8 k-points, spin-polarised): 3.0 to 6.2 min each on 32 vCPUs (AMD EPYC), summing to 17 min.", "Together these used 86 vCPU-hours."]}}